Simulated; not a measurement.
{"formula": "YTeI", "space_group": "Pmmn", "property": "effective masses", "method": {"name": "r²SCAN+rVV10 without spin–orbit coupling or phonons, as the bare bands' conductivity masses, averaged over each edge's carriers at 300 K", "program": "The DFT code and BoltzTraP2 26.3.1", "known_error": "In our tests against HSE06 with spin–orbit coupling, r²SCAN's mean masses were 8% off for the electrons of 12 semiconductors and 13% off for the holes of nine, which were mostly too light."}, "notes": ["The layers lie in the ab plane.", "A carrier's mass is the harmonic mean over directions.", "The distance to the next band is the least at one k-point, among the states within 0.1 eV of the edge.", "Spin–orbit coupling on its heavy atoms can change the masses markedly.", "Values are capped at 50 mₑ. A heavier mass is only rough, and the interpolation's noise can make it far too light.", "Coordinates of k are in the reciprocal axes of the conventional cell.", "The remaining notes are on the crystal's structure and ground state.", "The gap in r²SCAN+rVV10 is typically 20 to 30% too narrow, by our tests.", "With spin–orbit coupling a gap in r²SCAN+rVV10 is usually too narrow, so it needn't be nearer the real one than the gap without."], "caution": "The crystal's structure or ground state is in some doubt; see the notes after the results.", "values": {"electron_mass_mₑ": 0.77, "electron_masses_by_direction_mₑ": {"along b": 0.63, "along a": 0.68, "along c": 1.2}, "electron_mass_within_layers_mₑ": 0.65, "electron_density_of_states_mass_mₑ": 1.5, "effective_density_of_conduction_states_at_300_K_per_cm3": 4.6e+19, "conduction_bottom_at": "zone-boundary point k = (0.5, 0, 0)", "distance_to_the_next_conduction_band_eV": 0.0, "hole_mass_mₑ": 0.56, "hole_masses_by_direction_mₑ": {"along a": 0.27, "along b": 0.59, "along c": "over 50"}, "hole_mass_within_layers_mₑ": 0.37, "hole_density_of_states_mass_mₑ": 1.2, "effective_density_of_valence_states_at_300_K_per_cm3": 3.3e+19, "valence_top_at": "Γ", "distance_to_the_next_valence_band_eV": 0.15}, "structure": {"origin_choice": 2, "cell": {"a": 4.325, "b": 6.1, "c": 8.654}, "sites": [["Y", "2a", 0.25, 0.25, 0.1348], ["Te", "2b", 0.25, 0.75, 0.118], ["I", "2b", 0.25, 0.75, 0.6193]], "relaxed_in": "r²SCAN+rVV10", "starting_structure": "a calculated one, made by putting other elements into a structure from the Materials Project or the Crystallography Open Database and relaxing it with the learned potential PET-OMat"}, "ground_state": {"method": "r²SCAN+rVV10", "program": "dft", "energy_above_hull_meV_per_atom": 4, "magnetic_order": "none"}, "notes_on_the_results": {"notes": ["Two bands meet at the conduction bottom, to within 5 meV.", "Holes, whose edge lies at Γ: 0.27 mₑ along a, 0.59 along b and 53 along c, with a harmonic mean of 0.56. Within the layers the mass runs from 0.27 mₑ along a to 0.59 along b, with a harmonic mean of 0.37. Their density-of-states mass, with all bands and valleys, is 1.20 mₑ. At the edge's own wavevector, the next band lies 0.21 eV lower. Among the states within 0.1 eV of the edge, that vertical distance falls to about 0.15 eV.", "The remaining notes are on the crystal's structure and ground state.", "The crystal's relaxation moved far from the starting structure."]}, "run_times": {"this_property": ["r²SCAN+rVV10 single point with band energies, 2 runs (6 atoms, 54 k-points): 6 s (bands at 54 k-points) and 8 s (bands at 1 k-point) on 4 vCPUs.", "r²SCAN+rVV10 single point with band energies, 5 runs (6 atoms, 54 k-points): from 5 s (bands at 216 k-points) to 23 s (bands at 320 k-points) on 16 vCPUs, summing to 58 s.", "BoltzTraP2, band interpolation and Boltzmann transport (6 atoms, 5 bands, 730 irreducible k-points): 21 s on 4 vCPUs (AMD EPYC).", "Together these used 18 vCPU-minutes."]}}